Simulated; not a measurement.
{"formula": "Ti2IrPdAl2", "space_group": "P-6m2", "property": "Mössbauer parameters", "of": {"nucleus": "193Ir"}, "method": {"name": "r²SCAN", "program": "dft", "known_error": "These runs use the DFT code's usual PAW data, as the ground state did."}, "notes": ["The hyperfine field rests on the calculated magnetic order, leaves out its orbital and dipolar parts, which can be as large, and isn't given as a value. It has hardly been tested at this nucleus, and may be several times off.", "Spin–orbit coupling is left out, which can move the gradients at and beside Ir. In our tests it moved some heavy elements' by next to nothing, and Bi's in Bi₂Se₃ by over half.", "The gradients are those of the magnetic state, whose order, uneven filling of the orbitals or slight distortion can give a site a gradient or an asymmetry that the structure's symmetry forbids."], "caution": "The crystal's structure or ground state is in some doubt; see the notes after the results.", "structure": {"cell": {"a": 4.417, "c": 5.34}, "sites": [["Ti", "2g", 0, 0, 0.2383], ["Ir", "1c", "1/3", "2/3", 0], ["Pd", "1f", "2/3", "1/3", 0.5], ["Al", "1d", "1/3", "2/3", 0.5], ["Al", "1e", "2/3", "1/3", 0]], "relaxed_in": "r²SCAN", "starting_structure": "a calculated one from the Open Quantum Materials Database"}, "values": {"sites": {"Ir": {"isomer_shift_mm_per_s": 1.01, "quadrupole_splitting_mm_per_s": 3.61, "Vzz_1e21_V_per_m2": 23.4, "asymmetry": 0, "Vzz_axis": "along c (towards a neighbouring Al)", "contact_hyperfine_field_T": null}}}, "ground_state": {"method": "r²SCAN", "program": "dft", "energy_above_hull_meV_per_atom": 82, "magnetic_order": "antiferromagnetic"}, "notes_on_the_results": {"notes": ["The parameters are for atoms at rest. Velocities are for the γ ray of 73 keV. The splitting has the sign of eQVzz, for the ground level's tabulated quadrupole moment Q of +751 mb (Stone, IAEA, INDC(NDS)-0833, 2021).", "At Ir the calculation gives a contact hyperfine field of size 14.8 T.", "By Löwdin's projections in the DFT code, Ir's d orbitals hold 8.12 electrons, and dxy + dx²−y² − (dxz + dyz)/2 − dz² is −0.05, with z along the axis of Vzz. These counts move charge from anions to cations, so they compare only between sites with like neighbours, and to about 0.03 electron. A positive imbalance makes Vzz more positive, but uneven p orbitals, which aren't counted, often outweigh it.", "The isomer shift is against Ir metal, from the density at the nucleus by a straight line that is fitted to the measured shifts of 7 sites. So few sites make the known error itself unsure, and five of them are complex ions, which we calculated in salts of our own choice.", "The remaining notes are on the crystal's structure and ground state.", "DFT often gives a metal weak moments that the real one lacks, so this one's may not be real."]}, "run_times": {"this_property": ["r²SCAN single point with electric field gradients (12 atoms, 1,350 k-points, spin-polarised): 2.4 min on 4 vCPUs (Intel Xeon).", "r²SCAN single point with electric field gradients on a coarser k-mesh as a check (12 atoms, 605 k-points, spin-polarised): 2.0 min on 4 vCPUs (Intel Xeon).", "r²SCAN single point (12 atoms, 605 k-points, spin-polarised): 22 s on 16 vCPUs (AMD EPYC).", "Together these used 24 vCPU-minutes."]}}